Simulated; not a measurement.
{"formula": "CsKSnS3", "space_group": "C2/m", "property": "orbital make-up of the electronic states", "method": {"name": "r²SCAN+rVV10, with Löwdin's projections of the states", "program": "our DFT code", "known_error": "In our tests on 61 crystals, our DFT code and VASP agreed within 0.05 eV on a centre and 1 point on a share nine times in ten, but another choice of orbitals often changes a share by 10 to 60% of itself, and typically moves a centre by 0.1 eV, or by 0.3 for an early metal's d and 0.7 for a metal's p."}, "notes": ["Our DFT code projects the states on free atoms' orbitals, made orthogonal by Löwdin's method, and our own script averages over energy, so counts and shares are approximate.", "A shell's centre is the mean energy of the middle 80% of its filled states, over all its element's atoms, and its marks are the means around their 10% and 90% points. Its count includes its share of the bonds, so a formally empty shell has one too.", "Energies are from the valence-band top, and states are counted down to −17 eV. A shell may have gaps between its marks, so its centre is a mean and needn't be a level. Weight in a distant band can pull a mark far out, and the centre too.", "The shares of the highest filled and the lowest empty state are means over any states that are degenerate with them. Those within 0.3 eV can differ, since a flatter band nearby can outweigh that state.", "The rest of the states lies in shells that aren't named, such as most elements' outer s, or in no orbital, as between the atoms. At the lowest empty state it is so large that the named shells are a poor description. Most metals' empty p shells aren't projected on, so their neighbours' counts and shares take in part of that weight.", "The empty d shell of Cs isn't projected on, so the other atoms' shares take in part of that weight.", "These states are calculated without spin–orbit coupling, which would split Cs 5p and Sn 5p.", "The remaining notes are on the crystal's structure and ground state.", "The gap in r²SCAN+rVV10 is typically 20 to 30% too narrow, by our tests."], "values": {"filled_shells": {"Cs 5p": {"electrons_per_atom": 6.0, "centre_eV": -7.24, "lower_mark_eV": -7.4, "upper_mark_eV": -7.0}, "K 3p": {"electrons_per_atom": 6.0, "centre_eV": -12.66, "lower_mark_eV": -12.8, "upper_mark_eV": -12.5}, "Sn 5s": {"electrons_per_atom": 1.1, "centre_eV": -7.78, "lower_mark_eV": -13.1, "upper_mark_eV": -5.3}, "Sn 5p": {"electrons_per_atom": 2.0, "centre_eV": null, "lower_mark_eV": null, "upper_mark_eV": -1.8}, "S 3p": {"electrons_per_atom": 4.9, "centre_eV": -1.22, "lower_mark_eV": -3.9, "upper_mark_eV": -0.2}}, "shares_within_0.3_eV_of_the_valence_band_top_percent": {"S 3p": 97, "the rest": 3}, "shares_within_0.3_eV_of_the_conduction_band_bottom_percent": {"S 3p": 43, "Sn 5s": 33, "Sn 5p": 5, "the rest": 19}, "shares_of_the_highest_filled_state_percent": {"S 3p": 97, "Sn 5p": 1, "the rest": 2}, "shares_of_the_lowest_empty_state_percent": {"S 3p": 30, "Sn 5s": 19, "the rest": 50}}, "structure": {"cell": {"a": 13.973, "b": 7.023, "c": 10.034, "beta": 127.78}, "sites": [["Cs", "4i", 0.1901, 0, 0.8191], ["K", "4i", 0.4192, 0, 0.6384], ["Sn", "4i", 0.1317, 0, 0.1997], ["S", "4g", 0, 0.2575, 0], ["S", "4i", 0.1295, 0, 0.4302], ["S", "4i", 0.3195, 0, 0.2527]], "relaxed_in": "r²SCAN+rVV10", "starting_structure": "a calculated one from the Open Quantum Materials Database"}, "ground_state": {"method": "r²SCAN+rVV10", "program": "our DFT code", "energy_above_hull_meV_per_atom": 0, "magnetic_order": "none"}, "notes_on_the_results": {"notes": ["Part of Sn 5p lies far down, among the s bands, which pull its lower mark down to −11.8 eV, and can pull its centre too, which comes out at −5.08 eV, so neither is given as a value.", "The highest energy at which Cs 5p holds most of the states is −7.04 eV, and the next band begins 0.95 eV above that. The highest energy at which K 3p holds most of the states is −12.54 eV, and the next band begins 0.60 eV above that.", "The remaining notes are on the crystal's structure and ground state.", "The crystal's relaxation began in space group P-1 with 12 atoms in the primitive cell, and ended within 0.03 Å of the higher symmetry of space group C2/m."]}, "run_times": {"this_property": ["Our DFT code, r²SCAN+rVV10 single point with density of states (12 atoms, 80 k-points, 560-point k-mesh for the density of states): 86 s on 16 vCPUs (Intel Xeon)."]}}